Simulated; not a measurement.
{"formula": "Tl3CeBi2Se6", "space_group": "C2/m", "property": "refractive index and optical absorption", "method": {"name": "r²SCAN+rVV10 by independent particles, moved to HSE06's gap, without excitons, local fields, phonons or spin–orbit coupling", "program": "dft", "known_error": "In our test on PbTe, whose gap spin–orbit coupling nearly closes, this method falsely made it a solar cell of 28% efficiency."}, "notes": ["Spin–orbit coupling, which is left out, splits a partly filled f shell, and may change the gap and this spectrum markedly.", "The onsets share the error of HSE06's gap. We have no test on such magnets, and in our tests on 44 magnetic insulators of 3d metals HSE06 missed the measured gap by 0.7 eV on average.", "Coordinates of k are in the reciprocal axes of the conventional cell.", "The remaining notes are on the crystal's structure and ground state.", "r²SCAN leaves the 4f electron of trivalent Ce at the Fermi level, which can make an insulator a metal. A partly filled 4f shell has several states in r²SCAN, and a calculation can end in one that is up to 0.1 eV per atom above the lowest.", "Beside the open 4f shell of trivalent Ce, Eu or Yb, the gap in r²SCAN+rVV10 usually opens at the 4f levels, and was 4 to 8 times too narrow in our tests on five oxides.", "With spin–orbit coupling a gap in r²SCAN+rVV10 is usually too narrow, so it needn't be nearer the real one than the gap without.", "r²SCAN+rVV10 can choose the wrong magnetic order, or give one to a crystal that really has none."], "caution": "Some of these results are doubtful; see the notes after them.", "values": {"refractive_index_at_long_wavelengths": 3.11, "electronic_permittivity": 9.64, "refractive_index_at_589_nm": 3.46, "refractive_index_at_589_nm_by_polarisation": {"along b": 3.44, "nearly perpendicular to the bc plane": 3.45, "at 4° from c": 3.5}, "birefringence_at_long_wavelengths": 0.04, "birefringence_at_589_nm": 0.068, "abbe_number": null, "onset_of_direct_absorption_at_1_per_μm_eV": 2.82, "onset_above_band_gap_eV": 1.54, "onset_of_direct_absorption_at_10_per_μm_eV": 3.08, "direct_absorption_at_589_nm_per_μm": 0.33, "efficiency_of_an_ideal_solar_cell_0.5_μm_thick_by_direct_absorption_percent": 6.3}, "structure": {"cell": {"a": 7.411, "b": 12.83, "c": 7.966, "beta": 108.08}, "sites": [["Tl", "2a", 0, 0, 0], ["Tl", "4g", 0, 0.3346, 0], ["Ce", "2d", 0, 0.5, 0.5], ["Bi", "4h", 0, 0.1664, 0.5], ["Se", "4i", 0.2351, 0, 0.7146], ["Se", "8j", 0.2408, 0.3319, 0.7175]], "relaxed_in": "r²SCAN+rVV10", "starting_structure": "a calculated one from the Alexandria database"}, "ground_state": {"method": "r²SCAN+rVV10", "program": "dft", "energy_above_hull_meV_per_atom": 2, "magnetic_order": "ferromagnetic", "kind_of_order_is_decided_in_this_method": false}, "notes_on_the_results": {"notes": ["Spin–orbit coupling takes much of r²SCAN+rVV10's gap, so this spectrum, which lacks it, may be far from the real one.", "Every transition is moved up by 1.26 eV, which makes the least direct gap 1.61 eV, as in HSE06. The band gap in HSE06 is 1.28 eV, and without a phonon or the flip of a spin nothing is absorbed between the two.", "The transition across r²SCAN+rVV10's least direct gap, at the zone-boundary point k = (0, 1, 0), is forbidden or nearly so: its Kane energy 2|p|²/m is under 0.01 eV. The first transition at that point whose mean Kane energy is 1 eV or more lies 1.17 eV higher.", "Direct absorption that is under 1 per μm, but can still matter in a thick piece, begins at the least direct gap of 1.61 eV.", "Some polarisation reaches 1 per μm at 2.78 eV, and at 2.92 eV all of them do, a spread of 0.14 eV. The first polarisation lies nearly perpendicular to the bc plane and the last along b, 90° apart.", "Up to 9 eV, the mean ε₂, smoothed by 0.1 eV, has a peak of 26 at 4.3 eV.", "Light of 589 nm lies above the direct gap, so the index there is the real part of a complex one, which we haven't tested and which can change fast with the wavelength. The mean index rises by 0.3470 from 656 to 486 nm, for an Abbe number of 7.1, which doesn't count, since the crystal absorbs at or near those wavelengths.", "Sunlight (AM1.5G) offers 36.2 mA/cm² above the band gap of 1.28 eV, of which a film 500 nm thick on a mirror, with no reflection at its front, absorbs 7.3 by direct transitions. With only the radiative loss of a perfect absorber with that gap, a film's efficiency would be 6.3%. That is as uncertain as the absorption near the edge.", "The shift exceeds the gap that it corrects, so the strength of the absorption near the edge is uncertain. Where that absorption is strong, the index is uncertain too, even at long wavelengths. In a magnet one shift for all transitions is crude, and those within an ion's own shell, which colour many such crystals, are missing. With Tl and Bi, spin–orbit coupling could lower the edge by anything from almost nothing to about 1.2 eV, and no value from this spectrum is corrected for that. If p, d or f levels of Tl and Bi form a band edge, spin–orbit coupling mixes them, which can brighten a weak or forbidden transition, though not one that parity forbids, and can shrink the spread between polarisations. r²SCAN+rVV10 misplaces the f levels of Ce, so the transitions from or to them are unreliable.", "The remaining notes are on the crystal's structure and ground state.", "The magnetic order is undecided, since the lowest states are too close to rank with confidence. The spins lie 7.4 Å or more apart and hardly couple, so they would be paramagnetic at all but the lowest temperatures."]}, "run_times": {"this_property": ["HSE06 single point with band energies (12 atoms, 3×3×3 k-mesh, bands at 5 k-points, spin-polarised): 14 min on 16 vCPUs (Intel Xeon).", "r²SCAN+rVV10 single point with independent-particle optics, 2 runs (12 atoms, 108 k-points, spin-polarised): 2.4 min (1 k-point for the optics, 28 empty bands) and 15 min (76 empty bands, k·p interpolation between the k-points) on 16 vCPUs (Intel Xeon).", "Together these used 8.5 vCPU-hours."]}}